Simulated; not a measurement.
{"formula": "Na3Gd2(BO3)3", "space_group": "Amm2", "property": "relaxed structure and formation energy", "method": {"name": "r²SCAN", "program": "dft", "known_error": "On oxides and halides in our tests, it missed measured formation enthalpies by 0.07 eV per atom and volumes by 1% on average. Its competing phases and elements may have used any of our builds. Put on one zero, their energies agreed within 0.13 meV per atom in nine of ten, but about one magnetic run in fifty ended in another state."}, "notes": ["A learned potential took the relaxation's first steps, and DFT finished it. No distortion of lower symmetry was looked for, except any that an order of spins or orbitals brings, so the crystal may be unstable against one.", "The hull is built from a list of measured and predicted phases of these elements, in the same method. Most of those were relaxed by a learned potential and then loosely by DFT, which in a few left the potential's cell as it was.", "A label such as Na1 counts that element's sites, in the structure's order.", "Our list of phases has no other structure of this formula, so none was compared.", "The gap in r²SCAN is typically 20 to 30% too narrow, by our tests.", "r²SCAN can choose the wrong magnetic order, or give one to a crystal that really has none."], "structure": {"cell": {"a": 5.076, "b": 11.06, "c": 6.892}, "sites": [["Na", "2a", 0, 0, 0], ["Na", "2a", 0, 0, 0.4402], ["Na", "2b", 0.5, 0, 0.689], ["Gd", "4e", 0.5, 0.2107, 0.3239], ["B", "2b", 0.5, 0, 0.1021], ["B", "4d", 0, 0.2213, 0.6473], ["O", "2b", 0.5, 0, 0.3035], ["O", "4d", 0, 0.1651, 0.2263], ["O", "4e", 0.5, 0.1077, 1.0055], ["O", "8f", 0.2365, 0.163, 0.6152]], "relaxed_in": "r²SCAN", "before_relaxation": {"source": "a guess, made by putting other elements into another crystal's structure, and relaxing or resizing it with learned potentials", "space_group": "Amm2", "cell": {"a": 5.07, "b": 11.009, "c": 6.926}, "sites": [["Na", "2a", 0, 0, 0], ["Na", "2a", 0, 0, 0.4359], ["Na", "2b", 0.5, 0, 0.6833], ["Gd", "4e", 0.5, 0.2111, 0.314], ["B", "2b", 0.5, 0, 0.0916], ["B", "4d", 0, 0.2203, 0.6392], ["O", "2b", 0.5, 0, 0.2923], ["O", "4d", 0, 0.166, 0.2208], ["O", "4e", 0.5, 0.1083, 0.9956], ["O", "8f", 0.2371, 0.1623, 0.6057]]}}, "values": {"formation_energy_eV_per_atom": -2.851, "energy_above_hull_meV_per_atom": 3, "cohesive_energy_eV_per_atom": 6.11, "band_gap_eV": 4.41, "gap_is_direct": true, "least_direct_gap_eV": 4.41, "density_g_per_cm3": 4.81, "volume_Å3_per_atom": 11.38, "magnetic_order": "antiferromagnetic", "kind_of_order_is_decided_in_this_method": true, "net_moment_μB_per_formula_unit": 0.0, "dimensions_of_bonding": 3, "is_polar": true, "nearest_neighbours_Å": {"B–O": 1.36, "Na–O": 2.3, "Gd–O": 2.33}, "neighbours": {"Na1": "6 O (2 at 2.40 and 4 at 2.80 Å, the nearest two 99° apart) [2 more O at 3.29 Å]", "Na2": "8 O (2 at 2.35, 4 at 2.48 and 2 at 2.71 Å)", "Na3": "7 O (4 at 2.30, 2 at 2.49 and 1 at 2.66 Å)", "Gd": "9 O at 2.33 to 2.67 Å", "B1 and B2": "3 O at 1.36 to 1.39 Å", "O1": "1 B at 1.39 Å, 2 Gd at 2.33 Å and 3 Na (1 at 2.66 and 2 at 2.71 Å)", "O2 and O4": "1 B at 1.37 to 1.38 Å, 2 Na at 2.30 to 2.48 Å and 2 Gd at 2.41 to 2.67 Å", "O3": "1 B at 1.36 Å, 2 Gd at 2.37 and 2.47 Å and 3 Na (1 at 2.49 and 2 at 2.80 Å)"}, "shortest_distances_of_other_pairs_Å": {"Na–B": 2.63, "Gd–B": 2.79, "Na–Na": 3.03, "Na–Gd": 3.33, "Gd–Gd": 3.55}, "lowest_mixture_of_other_formulas": [{"formula": "Na3Gd(BO3)2", "space_group": "P2_1/c", "share_of_atoms": 0.706, "formation_energy_eV_per_atom": -2.664}, {"formula": "GdBO3", "space_group": "C2/c", "share_of_atoms": 0.294, "formation_energy_eV_per_atom": -3.31, "structure_is_from": "the Materials Project"}], "energy_above_that_mixture_meV_per_atom": 3}, "notes_on_the_results": {"notes": ["The lowest orders that were compared lie within 1 meV per magnetic atom of each other, so in this method the crystal would order only below about 10 K, if at all, unless other pairs of spins couple more strongly.", "Through its 6 O, Na1 shares edges with 5 Na, 4 Gd and 2 B, and corners with 4 Gd and 2 B. Through its 8 O, Na2 shares faces with 2 Na and 4 Gd, edges with 1 Na and 2 B, and corners with 2 Na, 4 Gd and 4 B. Through its 7 O, Na3 shares faces with 2 Na and 4 Gd, edges with 2 Na and 1 B, and corners with 2 Gd and 5 B. Through its 9 O, Gd shares faces with 4 Na and 2 Gd, edges with 2 Na and 3 B, and corners with 5 Na, 3 Gd and 3 B. Through its 3 O, B1 shares edges with 3 Na and 2 Gd, and corners with 3 Na and 2 Gd. Through its 3 O, B2 shares edges with 1 Na and 2 Gd, and corners with 4 Na and 2 Gd.", "The formation energy is relative to bcc Na, ferromagnetic hcp Gd, α-rhombohedral B and O₂ molecules.", "The relaxed crystal is itself among the listed phases, one built by analogy with a form of Na₃La₂B₃O₉.", "The band gap is direct, at Γ."]}, "run_times": {"relaxation_and_ground_state": ["The learned potential PET-OMat, first guess at the structure, which DFT may not use (17 atoms): 17 s on 4 vCPUs (AMD EPYC).", "r²SCAN single point, 13 runs (spin-polarised): from 17 s (17 atoms, 32 k-points, light settings) to 1.8 min (34 atoms, 24 k-points, light settings) on 4 vCPUs (Intel Xeon), summing to 7.3 min.", "r²SCAN single point, 4 runs (spin-polarised): from 16 s (34 atoms, 24 k-points, light settings) to 24 s (17 atoms, 192 k-points) on 16 vCPUs (Intel Xeon), summing to 76 s.", "r²SCAN relaxation (17 atoms, 48 k-points, spin-polarised, 5 steps): 13 s on 16 vCPUs (Intel Xeon).", "r²SCAN single point with band energies, 2 runs (17 atoms, 192 k-points, spin-polarised): 25 s (bands at 86 k-points) and 34 s (bands at 5 k-points) on 16 vCPUs.", "Together these used 70 vCPU-minutes."]}}